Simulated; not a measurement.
{"formula": "Ba3CrSb2O9", "space_group": "P-3m1", "property": "orbital make-up of the electronic states", "method": {"name": "r²SCAN+U (U = 1 eV on Cr), with Löwdin's projections of the states", "program": "our DFT code", "known_error": "In our tests on eleven compounds of Cr to Ni, VASP's U, which acts on other orbitals than our DFT code's, gave the d states 1 to 9 points more of the valence edge, in one made the lowest empty state another band's, and moved the d states' centre up by up to 0.4 eV and the anion's p down by up to 0.6 in the five where those were compared, while another choice of orbitals often changes a share by 10 to 60% of itself."}, "notes": ["Our DFT code projects the states on free atoms' orbitals, made orthogonal by Löwdin's method, and our own script averages over energy, so counts and shares are approximate.", "A shell's centre is the mean energy of the middle 80% of its filled states, over all its element's atoms, and its marks are the means around their 10% and 90% points. Its count includes its share of the bonds, so a formally empty shell has one too.", "What a shell has below the lowest energy that is counted, as in the 2s bands of N, O and F, is left out, so its count can be short.", "Energies are from the Fermi level, and states are counted down to −12 eV, or −17 for Ba 5p and Sb 5s. A shell may have gaps between its marks, so its centre is a mean and needn't be a level. Weight in a distant band can pull a mark far out, and the centre too.", "The U lowers the filled states of the shell that it acts on and raises the empty ones, so these figures depend on its size.", "Densities of states are of both spins, and are converged to about 5%, except beside narrow peaks and in dips. Those at the Fermi level are averaged over about 0.1 eV, so beside a steep edge they take in its tail.", "The rest of the states lies in shells that aren't named, such as most elements' outer s, or in no orbital, as between the atoms. Most metals' empty p shells aren't projected on, so their neighbours' counts and shares take in part of that weight.", "The empty d shell of Ba is projected on for the shares, and not for the counts.", "The d shell of Ba is wide enough to take in part of the neighbours' states, so its weight at the Fermi level can be too high.", "These states are calculated without spin–orbit coupling, which would split Ba 5p and Sb 5p.", "The remaining notes are on the crystal's structure and ground state.", "r²SCAN+U can choose the wrong magnetic order, or give one to a crystal that really has none."], "caution": "The crystal's structure or ground state is in some doubt; see the notes after the results.", "structure": {"cell": {"a": 5.797, "c": 7.109}, "sites": [["Ba", "1a", 0, 0, 0], ["Ba", "2d", "1/3", "2/3", 0.3382], ["Cr", "1b", 0, 0, 0.5], ["Sb", "2d", "1/3", "2/3", 0.8244], ["O", "3e", 0.5, 0, 0], ["O", "6i", 0.1673, 0.8327, 0.6679]], "relaxed_in": "r²SCAN+U (U = 1 eV on Cr)", "starting_structure": "a calculated one from the Alexandria database"}, "values": {"filled_shells": {"Ba 5p": {"electrons_per_atom": 5.9, "centre_eV": -12.78, "lower_mark_eV": -13.1, "upper_mark_eV": -11.5}, "Cr 3d": {"electrons_per_atom": 4.1, "centre_eV": -3.56, "lower_mark_eV": -6.1, "upper_mark_eV": -1.6}, "Sb 5s": {"electrons_per_atom": 0.9, "centre_eV": -9.35, "lower_mark_eV": -11.7, "upper_mark_eV": -0.6}, "Sb 5p": {"electrons_per_atom": 1.1, "centre_eV": -6.95, "lower_mark_eV": -8.3, "upper_mark_eV": -4.5}, "O 2p": {"electrons_per_atom": 5.1, "centre_eV": -4.45, "lower_mark_eV": -7.4, "upper_mark_eV": -3.0}}, "states_at_the_fermi_level_per_eV_per_atom": 0.077, "mean_states_per_eV_per_atom_in_ranges_from_the_fermi_level": {"−1.5 to 0 eV": 0.044, "−0.3 to 0 eV": 0.088, "0 to 0.3 eV": 0.076, "0 to 1.5 eV": 0.11}, "shares_at_the_fermi_level_percent": {"O 2p": 28, "Sb 5s": 27, "Cr 3d": 27, "Sb 5p": 5, "the rest": 13}, "states_at_the_fermi_level_per_eV_per_atom_of_its_element": {"Ba 5d": 0.001, "Cr 3d": 0.31, "Sb 5s": 0.16, "Sb 5p": 0.026, "O 2p": 0.035}}, "ground_state": {"method": "r²SCAN+U", "program": "our DFT code", "energy_above_hull_meV_per_atom": 40, "magnetic_order": "ferromagnetic"}, "notes_on_the_results": {"notes": ["Within 1.5 eV of the Fermi level the density of states, per eV and atom and averaged over about 0.1 eV, is highest (0.16) at the upper end of that range. Unaveraged, it is under 0.002, as in a gap or a very light band, from about −1.82 to −1.32 eV.", "The remaining notes are on the crystal's structure and ground state.", "The electrons with a U may settle in several states, and this is the lowest that a search found in this cell.", "The ground state's Fermi level lies about 1.4 eV above a gap of about 0.4 eV, with 1 electron between them for every 15 atoms.", "The crystal comes out as a metal with its U, which suits insulators: a U favours moments, and an order of charges or orbitals that would open a gap can be missed."]}, "run_times": {"this_property": ["Our DFT code, r²SCAN+U single point with density of states, 2 runs (15 atoms, 245 k-points, 1,690-point k-mesh for the density of states, spin-polarised): 42 to 47 s each on 16 vCPUs (AMD EPYC).", "Of these, the runs added for the analysis of the shells (methods run: r²SCAN+U) used 13 vCPU-minutes.", "Of these, the runs added for the analysis of the Fermi level (methods run: r²SCAN+U) used 11 vCPU-minutes.", "A calculation may also rest on runs that weren't added for it."]}}